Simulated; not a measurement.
{"material": "Pd(001) on ScN(001) (rock salt structure)", "family": "metal films on covalent crystals", "design": {"metal": "Pd(001)", "substrate": "ScN(001)"}, "interface": "Pd(001) on ScN(001) (rock salt structure)", "metal_structure": "fcc", "model": "A clean film on a clean face, at 0 K. It is strained to a common cell with at least six of its atoms to a layer, and never to a smaller one or a multiple of that, even where the two lattices match, so it usually meets the face at many different sites. The work of adhesion is the work to part them, or twice the metal's surface energy if that is less. The contact angle follows from it by the Young–Dupré equation.", "method": "r²SCAN+rVV10 with PAW at 450 eV, in the DFT code. The learned potential PET-MAD searched for the face's reconstruction and the film's placing, and DFT relaxed the lowest that it found, with the ceramic's lower half held and the film's outer layers rigid. There is no dipole correction. Each material's crystal and surface energy, and an insulator's band edges, were calculated once beforehand, and aren't among this design's timed runs.", "check_against_measurements": {"summary": "This method failed its check. The work of adhesion was compared with published wetting, mostly read at second hand. Nearly all is of liquid drops, whose works were divided by 0.78, the median ratio of the liquids' measured tensions to the calculated surface energies. On 27 pairs, changes were 0.65 J/m² off, where 0.45 was allowed and predicting none gives 0.61, and the values were 0.7 J/m² too high on average, perhaps because the measured faces were oxidised. Changes of metal on one crystal were 0.44 off, against 0.70, and changes of crystal 0.92, against 0.36. The angle was not scored, and the height and the barrier are unchecked. Only six of the listed crystals were compared, and no film of Sb, Bi or a compound.", "properties": {}}, "warnings": ["A barrier below about 1 eV may be no barrier at all, since r²SCAN's Fermi level stops near its own conduction edge, which lies up to 0.8 eV below HSE06's."], "caution": "Some of these results are doubtful; see the notes after them.", "work_of_adhesion_J_per_m2": 1.97, "work_to_part_J_per_m2": 1.97, "work_to_part_before_sides_relax_J_per_m2": 2.23, "work_to_part_by_PET_MAD_J_per_m2": 1.62, "given_back_as_sides_relax_J_per_m2": {"film": 0.23, "ceramic": 0.02}, "contact_angle_degrees": 93, "metal_surface_energy_J_per_m2": 2.1, "ceramic_surface_energy_mean_of_both_faces_J_per_m2": 1.58, "first_layer_above_highest_ceramic_atom_angstrom": 2.25, "first_layer_to_nearest_ceramic_atom": {"Pd–Sc": {"least_angstrom": 2.59, "mean_angstrom": 2.68, "film_atoms": 13, "film_atoms_near_the_least": 12, "near_means_within_angstrom": 0.35}, "Pd–N": {"least_angstrom": 2.15, "mean_angstrom": 2.56, "film_atoms": 13, "film_atoms_near_the_least": 9, "near_means_within_angstrom": 0.35}}, "in_the_top_angstrom_of_a_cell_of_the_bare_face": "1 N and 1 Sc", "area_angstrom2": 100.8, "film_principal_strains": [0.0117, 0.0117], "angle_as_laid_between_film_shortest_in_plane_bond_and_face_shortest_repeat_degrees": 37.9, "k_mesh": [3, 3, 1], "electron_barrier_with_HSE06_edges_eV": 0.24, "ceramic_HSE06_gap_on_its_mesh_eV": 0.91, "barrier_range_over_the_middle_atoms_eV": 0.31, "barrier_definition": "The bulk's HSE06 conduction edge, lined up on the electrostatic potential at the slab's middle atoms, less the slab's r²SCAN+rVV10 Fermi level. The range is the span of those atoms' line-ups. That span is between single sites of a thin, relaxed slab, and isn't the mean's error. In 173 test designs the innermost atoms alone moved the mean by at most about 0.25 eV.", "bulk_HSE06_and_r2SCAN_edges_seconds_on_16_CPUs": 4, "crystals": ["ScN is indexed in Fm-3m, with a = 4.489 Å, as DFT relaxed it. It started from the Crystallography Open Database's entry 1539297, which PET-MAD relaxed first."], "structure_relaxed_by_PET_MAD": {"cell_angstrom": [[3.174, 9.523, 0.0], [-9.523, 3.174, 0.0], [0.0, 0.0, 25.811]], "elements": ["Sc", "Sc", "Sc", "Sc", "Sc", "Sc", "Sc", "Sc", "Sc", "Sc", "N", "N", "N", "N", "N", "N", "N", "N", "N", "N", "Sc", "Sc", "Sc", "Sc", "Sc", "Sc", "Sc", "Sc", "Sc", "Sc", "N", "N", "N", "N", "N", "N", "N", "N", "N", "N", "Sc", "Sc", "Sc", "Sc", "Sc", "Sc", "Sc", "Sc", "Sc", "Sc", "N", "N", "N", "N", "N", "N", "N", "N", "N", "N", "Sc", "Sc", "Sc", "Sc", "Sc", "Sc", "Sc", "Sc", "Sc", "Sc", "N", "N", "N", "N", "N", "N", "N", "N", "N", "N", "Pd", "Pd", "Pd", "Pd", "Pd", "Pd", "Pd", "Pd", "Pd", "Pd", "Pd", "Pd", "Pd", "Pd", "Pd", "Pd", "Pd", "Pd", "Pd", "Pd", "Pd", "Pd", "Pd", "Pd", "Pd", "Pd", "Pd", "Pd", "Pd", "Pd", "Pd", "Pd", "Pd", "Pd", "Pd", "Pd", "Pd", "Pd", "Pd", "Pd", "Pd", "Pd", "Pd", "Pd", "Pd", "Pd", "Pd", "Pd", "Pd", "Pd", "Pd", "Pd"], "positions_angstrom": [[-4.761, 4.761, 5.506], [-4.761, 7.936, 5.506], [-4.761, 11.11, 5.506], [-1.587, 4.761, 5.506], [-1.587, 7.936, 5.506], [-4.761, 1.587, 5.506], [-7.936, 4.761, 5.506], [-7.936, 7.936, 5.506], [1.587, 7.936, 5.506], [-1.587, 1.587, 5.506], [-6.349, 3.175, 5.5], [-6.349, 6.349, 5.5], [-6.349, 9.523, 5.5], [-3.174, 3.175, 5.5], [-3.174, 6.349, 5.5], [-3.174, 9.523, 5.5], [-0.0, 0.0, 5.5], [-0.0, 3.175, 5.5], [-0.0, 6.349, 5.5], [-0.0, 9.523, 5.5], [-6.349, 3.174, 7.69], [-6.349, 6.349, 7.69], [-6.349, 9.523, 7.69], [-3.174, 3.174, 7.69], [-3.174, 6.349, 7.69], [-3.174, 9.523, 7.69], [0.0, 0.0, 7.69], [0.0, 3.174, 7.69], [0.0, 6.349, 7.69], [-0.0, 9.523, 7.69], [-4.762, 4.762, 7.69], [-4.762, 7.936, 7.69], [-4.762, 11.11, 7.69], [-1.587, 4.762, 7.69], [-1.587, 7.936, 7.69], [-4.762, 1.587, 7.69], [-7.936, 4.762, 7.69], [1.587, 4.762, 7.69], [1.587, 7.936, 7.69], [-1.587, 1.587, 7.69], [-4.761, 4.763, 9.949], [-4.762, 7.941, 9.942], [-4.761, 11.111, 9.92], [-1.586, 4.761, 9.964], [-1.586, 7.936, 9.949], [-4.766, 1.587, 9.943], [-7.935, 4.758, 9.941], [1.588, 4.761, 9.95], [1.593, 7.937, 9.942], [-1.588, 1.587, 9.949], [-6.338, 3.181, 9.909], [-6.348, 6.35, 9.928], [-6.359, 9.518, 9.91], [-3.176, 3.178, 9.942], [-3.17, 6.351, 9.941], [-3.168, 9.513, 9.91], [-0.006, 0.011, 9.91], [-0.004, 3.174, 9.941], [0.002, 6.346, 9.942], [0.0, 9.524, 9.93], [-6.348, 3.15, 12.139], [-6.348, 6.348, 12.148], [-6.348, 9.549, 12.142], [-3.176, 3.157, 12.182], [-3.192, 6.351, 12.182], [-3.201, 9.521, 12.14], [-9.495, 3.176, 12.141], [0.02, 3.172, 12.182], [0.003, 6.368, 12.182], [0.001, 9.523, 12.147], [-4.773, 4.783, 12.145], [-4.761, 7.965, 12.12], [-4.761, 11.112, 12.032], [-1.586, 4.761, 12.145], [-1.565, 7.948, 12.146], [-4.793, 1.587, 12.123], [-7.933, 4.733, 12.118], [1.602, 4.741, 12.149], [1.618, 7.936, 12.122], [-1.606, 1.574, 12.149], [1.22, 10.517, 14.332], [-1.582, 4.761, 14.324], [-3.713, 3.044, 14.696], [-1.213, 8.524, 14.335], [-3.302, 6.897, 14.694], [-5.347, 5.126, 14.333], [-7.755, 3.659, 14.378], [-2.66, 10.937, 14.36], [-4.934, 9.027, 14.369], [-7.346, 7.57, 14.332], [0.135, 2.619, 14.695], [-6.849, 11.285, 14.369], [0.549, 6.477, 14.695], [-0.109, 0.552, 16.431], [0.376, 4.53, 16.502], [-1.808, 2.799, 16.503], [0.849, 8.486, 16.396], [-1.359, 6.714, 16.502], [-3.542, 4.985, 16.502], [-5.783, 3.278, 16.43], [-0.841, 10.55, 16.394], [-3.059, 8.962, 16.427], [-5.315, 7.192, 16.394], [-7.375, 5.496, 16.393], [-4.756, 11.105, 16.271], [-6.905, 9.41, 16.429], [1.103, 10.372, 18.365], [-1.583, 4.756, 18.365], [-3.781, 3.047, 18.365], [-1.095, 8.663, 18.365], [-3.292, 6.954, 18.365], [-5.49, 5.245, 18.365], [-7.688, 3.535, 18.365], [-2.804, 10.861, 18.365], [-5.002, 9.152, 18.365], [-7.199, 7.442, 18.365], [0.126, 2.559, 18.365], [-6.711, 11.349, 18.365], [0.615, 6.466, 18.365], [-0.118, 0.605, 20.31], [0.37, 4.512, 20.31], [-1.827, 2.803, 20.31], [0.859, 8.419, 20.31], [-1.339, 6.71, 20.31], [-3.536, 5.0, 20.31], [-5.734, 3.291, 20.31], [-0.85, 10.617, 20.31], [-3.048, 8.907, 20.31], [-5.246, 7.198, 20.31], [-7.443, 5.489, 20.31], [-4.757, 11.105, 20.31], [-6.955, 9.396, 20.31]]}, "structure_relaxed_by_DFT": {"cell_angstrom": [[3.174, 9.523, 0.0], [-9.523, 3.174, 0.0], [0.0, 0.0, 25.811]], "elements": ["Sc", "Sc", "Sc", "Sc", "Sc", "Sc", "Sc", "Sc", "Sc", "Sc", "N", "N", "N", "N", "N", "N", "N", "N", "N", "N", "Sc", "Sc", "Sc", "Sc", "Sc", "Sc", "Sc", "Sc", "Sc", "Sc", "N", "N", "N", "N", "N", "N", "N", "N", "N", "N", "Sc", "Sc", "Sc", "Sc", "Sc", "Sc", "Sc", "Sc", "Sc", "Sc", "N", "N", "N", "N", "N", "N", "N", "N", "N", "N", "Sc", "Sc", "Sc", "Sc", "Sc", "Sc", "Sc", "Sc", "Sc", "Sc", "N", "N", "N", "N", "N", "N", "N", "N", "N", "N", "Pd", "Pd", "Pd", "Pd", "Pd", "Pd", "Pd", "Pd", "Pd", "Pd", "Pd", "Pd", "Pd", "Pd", "Pd", "Pd", "Pd", "Pd", "Pd", "Pd", "Pd", "Pd", "Pd", "Pd", "Pd", "Pd", "Pd", "Pd", "Pd", "Pd", "Pd", "Pd", "Pd", "Pd", "Pd", "Pd", "Pd", "Pd", "Pd", "Pd", "Pd", "Pd", "Pd", "Pd", "Pd", "Pd", "Pd", "Pd", "Pd", "Pd", "Pd", "Pd"], "positions_angstrom": [[-4.761, 4.761, 5.506], [-4.761, 7.936, 5.506], [-4.761, 11.11, 5.506], [-1.587, 4.761, 5.506], [-1.587, 7.936, 5.506], [-4.761, 1.587, 5.506], [-7.936, 4.761, 5.506], [-7.936, 7.936, 5.506], [1.587, 7.936, 5.506], [-1.587, 1.587, 5.506], [-6.349, 3.175, 5.5], [-6.349, 6.349, 5.5], [-6.349, 9.523, 5.5], [-3.174, 3.175, 5.5], [-3.174, 6.349, 5.5], [-3.174, 9.523, 5.5], [-0.0, 0.0, 5.5], [-0.0, 3.175, 5.5], [-0.0, 6.349, 5.5], [-0.0, 9.523, 5.5], [-6.349, 3.174, 7.69], [-6.349, 6.349, 7.69], [-6.349, 9.523, 7.69], [-3.174, 3.174, 7.69], [-3.174, 6.349, 7.69], [-3.174, 9.523, 7.69], [0.0, 0.0, 7.69], [0.0, 3.174, 7.69], [0.0, 6.349, 7.69], [0.0, 9.523, 7.69], [-4.762, 4.762, 7.69], [-4.762, 7.936, 7.69], [-4.762, 11.11, 7.69], [-1.587, 4.762, 7.69], [-1.587, 7.936, 7.69], [-4.762, 1.587, 7.69], [-7.936, 4.762, 7.69], [1.587, 4.762, 7.69], [1.587, 7.936, 7.69], [-1.587, 1.587, 7.69], [-4.761, 4.761, 9.934], [-4.761, 7.939, 9.927], [-4.762, 11.11, 9.914], [-1.587, 4.761, 9.949], [-1.587, 7.935, 9.934], [-4.766, 1.587, 9.926], [-7.937, 4.757, 9.927], [1.587, 4.76, 9.934], [1.591, 7.934, 9.927], [-1.587, 1.587, 9.934], [-6.338, 3.18, 9.927], [-6.349, 6.348, 9.943], [-6.36, 9.516, 9.927], [-3.176, 3.174, 9.961], [-3.174, 6.351, 9.961], [-3.168, 9.512, 9.927], [-0.006, 0.01, 9.927], [-0.0, 3.171, 9.962], [0.002, 6.348, 9.961], [-0.0, 9.522, 9.942], [-6.343, 3.152, 12.122], [-6.348, 6.348, 12.128], [-6.355, 9.543, 12.122], [-3.172, 3.159, 12.177], [-3.189, 6.346, 12.177], [-3.195, 9.517, 12.122], [-9.503, 3.179, 12.122], [0.015, 3.176, 12.177], [-0.002, 6.363, 12.177], [-0.0, 9.523, 12.128], [-4.777, 4.782, 12.159], [-4.76, 7.972, 12.145], [-4.762, 11.109, 12.042], [-1.587, 4.761, 12.153], [-1.566, 7.95, 12.16], [-4.798, 1.588, 12.144], [-7.937, 4.723, 12.146], [1.603, 4.739, 12.159], [1.624, 7.933, 12.145], [-1.609, 1.571, 12.16], [1.205, 10.52, 14.3], [-1.585, 4.758, 14.3], [-3.742, 3.037, 14.697], [-1.202, 8.516, 14.299], [-3.302, 6.914, 14.697], [-5.342, 5.139, 14.298], [-7.766, 3.675, 14.322], [-2.673, 10.939, 14.325], [-4.928, 9.012, 14.322], [-7.351, 7.548, 14.3], [0.131, 2.599, 14.695], [-6.846, 11.275, 14.325], [0.573, 6.475, 14.696], [-0.114, 0.534, 16.4], [0.367, 4.523, 16.461], [-1.819, 2.803, 16.461], [0.844, 8.492, 16.365], [-1.351, 6.709, 16.461], [-3.536, 4.99, 16.461], [-5.809, 3.288, 16.399], [-0.84, 10.542, 16.365], [-3.056, 8.979, 16.399], [-5.321, 7.182, 16.365], [-7.373, 5.504, 16.365], [-4.759, 11.105, 16.213], [-6.884, 9.4, 16.399], [1.102, 10.373, 18.302], [-1.584, 4.757, 18.302], [-3.782, 3.048, 18.302], [-1.096, 8.664, 18.302], [-3.294, 6.954, 18.302], [-5.491, 5.245, 18.302], [-7.689, 3.536, 18.302], [-2.805, 10.861, 18.302], [-5.003, 9.152, 18.302], [-7.2, 7.443, 18.302], [0.125, 2.559, 18.302], [-6.712, 11.35, 18.302], [0.613, 6.466, 18.302], [-0.119, 0.606, 20.248], [0.369, 4.513, 20.248], [-1.828, 2.803, 20.248], [0.858, 8.42, 20.248], [-1.34, 6.71, 20.248], [-3.538, 5.001, 20.248], [-5.735, 3.292, 20.248], [-0.852, 10.617, 20.248], [-3.049, 8.908, 20.248], [-5.247, 7.199, 20.248], [-7.445, 5.489, 20.248], [-4.759, 11.105, 20.248], [-6.956, 9.396, 20.248]]}, "notes_on_the_results": {"warnings": ["With so narrow a gap in HSE06, the slab probably has next to none in r²SCAN, so the barrier means little."]}, "run_times": ["search of a film's placings with PET-MAD (132 atoms): 98 s on 16 vCPUs (AMD EPYC).", "r²SCAN+rVV10 relaxation of a slab, 5 runs (52 to 132 atoms): 82 to 572 s each on 16 vCPUs (AMD EPYC, Intel Xeon).", "r²SCAN+rVV10 levels of a slab (132 atoms): 136 s on 16 vCPUs (AMD EPYC)."]}